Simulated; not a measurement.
{"formula": "AgFeCr2O8", "space_group": "P-3m1", "property": "dielectric response", "method": {"name": "r²SCAN+U (U = 2.5 eV on Fe and 1 eV on Cr) finite displacements for the vibrations and the Born charges, by forces and Berry phases, and HSE06 perturbation theory for the electronic permittivity, at 0 K, in its magnetic order", "program": "dft", "known_error": "In our tests of this method on magnetic insulators in which HSE06 gave a value, most of them with a U, the electronic permittivity was typically 5% from the measured one (12 crystals, whose mean errors reached 10%), and the static one typically 7% (15, many measured at room temperature, whose mean errors reached 21%)."}, "notes": ["Perturbation theory here doesn't take r²SCAN with spin, so the electronic permittivity is HSE06's, on the same structure.", "The indices and the reflectance, at normal incidence, hold well below the gap and above the vibrations, and the polarisability is by Clausius and Mossotti's relation. A single permittivity is a mean over directions, and the single index and the reflectance follow from the mean electronic permittivity. The principal indices are listed lowest first, and the birefringence is their spread.", "Tensors have x along a and y in the plane of a and b, and a Born tensor is that of the atom at its site's listed position, with a row for each direction of the field. An element's sites are numbered in the structure's order.", "The listed frequencies are harmonic, at Γ and transverse, with each degenerate set given once, and a negative one is imaginary. Stability away from Γ wasn't calculated.", "The remaining notes are on the crystal's structure and ground state.", "In our tests on oxides, the gap in r²SCAN with a U missed measured ones by 0.5 eV on average, and was about as often too wide as too narrow.", "r²SCAN+U can choose the wrong magnetic order, or give one to a crystal that really has none."], "caution": "Some of these results are doubtful; see the notes after them.", "values": {"static_permittivity": null, "electronic_permittivity": 4.53, "ionic_permittivity": null, "refractive_index": 2.13, "principal_refractive_indices": [1.963, 2.208, 2.208], "birefringence": 0.246, "reflectance_below_the_gap": 0.13, "electronic_polarisability_Å3_per_formula_unit": 21.2, "static_permittivity_tensor": null, "electronic_permittivity_tensor": [[4.88, 0, 0], [0, 4.88, 0], [0, 0, 3.85]], "born_charges_e": [{"site": "Ag", "mean": 1.45, "tensor": [[1.58, 0, 0], [0, 1.58, 0], [0, 0, 1.18]]}, {"site": "Fe", "mean": 5.84, "tensor": [[6.23, 0, 0], [0, 6.23, 0], [0, 0, 5.06]]}, {"site": "Cr", "mean": 3.96, "tensor": [[4.67, 0, 0], [0, 4.67, 0], [0, 0, 2.54]]}, {"site": "O1", "mean": -0.92, "tensor": [[-0.4, 0, 0], [0, -0.4, 0], [0, 0, -1.97]]}, {"site": "O2", "mean": -2.23, "tensor": [[-3.7, 1.69, 1.36], [1.69, -1.75, -0.79], [0.89, -0.51, -1.23]]}], "infrared_active_frequencies_cm-1": [70, 114, 131, 214, 292, 331, 372, 410, 820, 912, 1006], "permittivity_that_each_adds": null, "other_optical_frequencies_cm-1": [-80, 45, 124, 160, 198, 354, 385, 400, 786, 948, 1024], "highest_polar_longitudinal_frequency_cm-1": 1039}, "structure": {"cell": {"a": 5.475, "c": 6.312}, "sites": [["Ag", "1a", 0, 0, 0], ["Fe", "1b", 0, 0, 0.5], ["Cr", "2d", "1/3", "2/3", 0.2261], ["O", "2d", "1/3", "2/3", 0.9751], ["O", "6i", 0.1667, 0.8333, 0.3087]], "relaxed_in": "r²SCAN+U (U = 2.5 eV on Fe and 1 eV on Cr)", "starting_structure": "a calculated one from the Alexandria database"}, "ground_state": {"method": "r²SCAN+U", "program": "dft", "energy_above_hull_meV_per_atom": 27, "magnetic_order": "ferromagnetic", "kind_of_order_is_decided_in_this_method": false}, "notes_on_the_results": {"notes": ["The static permittivity is too unsure to count as a result. A vibration at Γ is imaginary, at 80i cm⁻¹, so in r²SCAN+U the crystal would distort, unless zero-point motion or heat holds it. The ions' response holds only at a minimum. Moving the atoms along the vibration at 80i cm⁻¹ would lower the space group to C2/m, or further, depending on how its components are combined. As calculated, the static permittivity would be 18.8 in the plane of a and b and 7.12 along c, with a mean of 14.9.", "The lowest optical vibration's kinetic energy is 93% O, and the highest one's 70% O and 30% Cr.", "By site, the lowest vibration's kinetic energy is 81% O2 and 11% O1.", "Where the gap without exact exchange is narrow or closed, as it is here, HSE06's electronic permittivity can be far off.", "The structure's symmetry forbids piezoelectricity.", "For comparison, the crystal was relaxed again and calculated wholly in PBEsol, with a U of 2.8 eV on Cr and 3.5 eV on Fe. Its volume there is 1.8% smaller. Its gap on the k-mesh is then 0.77 eV. That gives a mean electronic permittivity of 6.34 and no firm static one, with the lowest vibration at 88i cm⁻¹. That relaxation, and any run in PBEsol with phonons or Berry phases, count in this record's times, but not in its values.", "The remaining notes are on the crystal's structure and ground state.", "The magnetic order is undecided, since the lowest states are too close to rank with confidence."]}, "run_times": {"this_property": ["r²SCAN+U finite-difference Γ-point phonons with their ground state (12 atoms, 144 k-points, spin-polarised): 1.9 min on 16 vCPUs (AMD EPYC).", "r²SCAN+U single point with Berry-phase polarisation (12 atoms, 294 k-points, spin-polarised): 21 s on 4 vCPUs (AMD EPYC).", "r²SCAN+U single point with Berry-phase polarisation, 10 runs (12 atoms, 294 k-points, spin-polarised): 18 to 29 s each on 16 vCPUs, summing to 3.6 min.", "HSE06 single point (12 atoms, 4×4×4 k-mesh, spin-polarised): 30 s on 16 vCPUs (AMD EPYC).", "HSE06 DFPT permittivity and Born charges with their ground state (12 atoms, 4×4×4 k-mesh, further k-points of its own for the field's response, spin-polarised): 3.9 min on 32 vCPUs (Intel Xeon).", "PBEsol+U single point, 2 runs (12 atoms, spin-polarised): 9 s (72 k-points) and 15 s (288 k-points) on 4 vCPUs (AMD EPYC).", "PBEsol+U relaxation (12 atoms, 135 k-points, spin-polarised, 7 steps): 9 s on 16 vCPUs (AMD EPYC).", "PBEsol+U single point with band energies (12 atoms, 288 k-points, bands at 125 k-points, spin-polarised): 12 s on 16 vCPUs (AMD EPYC).", "PBEsol+U single point with band energies (12 atoms, 288 k-points, bands at 4 k-points, spin-polarised): 16 s on 4 vCPUs (AMD EPYC).", "PBEsol+U DFPT Γ-point phonons, permittivity and Born charges with their ground state (12 atoms, 288 k-points, further k-points of its own for the field's response, spin-polarised): 96 s on 16 vCPUs (AMD EPYC).", "Together these used 4.3 vCPU-hours."]}}